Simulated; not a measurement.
{"material": "amorphous SiO₂/largely crystalline HfO₂ with an oxide layer of 75% Al and 25% Pb", "family": "dipole layers between amorphous silica and largely crystalline hafnia", "design": {"dopant": "Pb", "codopant": "Al", "share": 75}, "added_cations_1e14_per_cm2": {"Al": 5.44, "Pb": 1.81}, "method": "Learned potentials made this structure. NEP89 quenched the two films, and PET-MAD relaxed them, and then, with every mass set to 25 u, melted the middle of the stack at 5000 K, held it at 3200 K for 4.5 ps, cooled it to 1400 K in 9 ps and then to 100 K, and relaxed it. r²SCAN at 500 eV (PAW, Γ point, dipole correction) then relaxed it for up to 12 steps, towards 0.12 eV/Å. Atoms tagged 0 stayed where the potentials put them, and those tagged 2 moved as one body. The undoped stacks' and crystalline oxides' values were calculated beforehand in the DFT code, with the same PAW files. A threshold shift is the vacuum step of a blank, which is the same stack with a layer of HfO₂, less this stack's.", "check_against_measurements": "This method missed its check: for six elements, differences between mean shifts were 0.32 V off, where 0.25 was allowed and predicting no change gives 0.44. That supports a large change's direction, and not its size. The other quantities are unchecked. Measured with Al alone, in other stacks: +40 mV for each 10¹⁴/cm² (Suarez-Segovia et al., IEEE Electron Device Letters), and +0.12 V for 0.56 nm of its oxide (Zheng et al., IEEE Transactions on Electron Devices, 2022). No measured shift was compared for Pb.", "limits": "There is no silicon channel, gate metal or fixed charge, and the layer was put at the interface by hand. The potentials have no explicit long-range electrostatics. PET-MAD's energies favour large dipoles more than r²SCAN's do, so it probably exaggerates differences between layers. The slab's free faces can set its gap. The melt's height is fixed by an assumed volume for each oxide, which the added thickness mostly repeats.", "note": "This is one small glass. Its step scatters from glass to glass by 0.6 to 1.2 V, depending on the layer, so only the mean of many is a prediction. A state's shares are as the DFT code divides it among the atoms, and another division would give other shares.", "zero_of_the_shifts": "The blank only adds HfO₂ to HfO₂, which should shift nothing, yet its vacuum step lies 0.26 ± 0.05 V from that of the stack with no layer, for an unknown cause. So the zero of these shifts is unsure by about that much, and those from the blank were mostly more negative than the measured ones. This layer's mean shift is negative from the blank and positive from the stack with no layer, so the calculation doesn't show which way it moves a threshold.", "threshold_shift_of_all_cells_V": {"mean": -0.208, "standard_error": 0.081, "cells": 128, "mean_from_the_stack_with_no_layer": 0.057}, "r2SCAN": {"vacuum_step_hafnia_less_silica_eV": 0.761, "slab_gap_eV": 1.801, "highest_filled_state_shares": {"Si": 0.0, "O": 0.95, "Hf": 0.04, "Al": 0.01, "Pb": 0.0}, "lowest_empty_state_shares": {"Si": 0.51, "O": 0.49, "Hf": 0.0, "Al": 0.0, "Pb": 0.0}, "threshold_shift_V": -2.545, "largest_force_left_eV_per_angstrom": 0.116, "dopants": {"Al": {"effective_coordination_number": 3.92, "oxygen_bond_angstrom": 1.764, "share_of_its_oxygens_on_Si": 0.4, "share_of_its_oxygens_on_Hf": 0.5}, "Pb": {"effective_coordination_number": 4.16, "oxygen_bond_angstrom": 2.414, "share_of_its_oxygens_on_Si": 0.5, "share_of_its_oxygens_on_Hf": 0.38}}, "Si_O_Si_bridges": 41, "oxygens_on_one_Si": 13, "O_O_bonds": 0}, "structure_from_the_learned_potentials": {"cell_angstrom": [10.5, 10.5, 29.0], "elements": "Si Si Si O O Si O Si O O O O O Si O Si O Si O O O Si O O Si O O O O O Si Si Si O Si Si O Si O O O O Si O Si O O O O O Si Si O O O Si Si O O O Si O O Si O O O O O O O O O O Hf O Hf Hf Hf O O Hf O O O O O O Hf Hf O Hf Hf O O Hf Hf O O Hf Hf Hf O O O Hf O Hf O Hf Hf O O O O O Hf O O Hf O O O O O O O O O O Hf O O O O O Hf O O Hf O O O Hf O O O Al Pb Pb Al O O Al O O O O O Al O Al Al", "tags": "0111111110000101010111011111001000110011111001111100000000010000100101112111222211211221122121221212212121112212111211221111212112112221212222211111111111111111111", "positions_angstrom": [[6.223, 4.49, 6.632], [6.403, 4.686, 9.627], [8.248, 2.53, 10.914], [4.33, 3.919, 12.664], [9.519, 5.884, 14.032], [1.319, 5.785, 10.78], [0.792, 5.098, 9.407], [0.316, 6.586, 13.38], [0.143, 6.062, 11.833], [4.187, 0.811, 5.982], [7.568, 8.087, 6.084], [6.368, 3.982, 8.16], [7.666, 4.291, 5.885], [8.012, 6.18, 14.512], [9.73, 7.758, 7.565], [3.279, 0.706, 11.521], [4.166, 2.169, 8.176], [8.16, 1.671, 14.031], [9.373, 4.705, 7.819], [8.324, 2.373, 12.523], [2.568, 2.143, 11.37], [4.711, 8.008, 14.502], [4.89, 8.663, 6.437], [1.712, 5.979, 13.99], [7.482, 9.364, 14.743], [6.881, 5.425, 13.628], [7.818, 7.832, 14.396], [5.783, 9.393, 14.425], [3.679, 10.112, 8.275], [10.27, 10.38, 7.292], [7.23, 10.245, 9.576], [9.988, 9.17, 8.306], [6.169, 7.696, 6.893], [6.127, 0.39, 8.457], [5.546, 7.86, 9.857], [2.807, 3.522, 12.253], [9.416, 6.224, 5.535], [9.2, 7.764, 6.03], [9.502, 3.153, 10.04], [2.437, 4.763, 11.265], [0.429, 8.138, 13.764], [2.406, 9.941, 10.944], [2.305, 8.676, 9.927], [8.571, 9.499, 8.983], [10.389, 3.931, 8.831], [6.402, 9.116, 10.539], [7.769, 1.078, 10.354], [7.052, 3.706, 10.659], [1.86, 7.26, 10.488], [9.469, 2.062, 14.883], [9.216, 4.729, 6.189], [3.746, 9.859, 6.655], [6.428, 7.874, 8.516], [5.076, 3.48, 6.027], [2.205, 9.547, 6.115], [0.645, 10.102, 5.959], [0.906, 2.618, 6.29], [0.977, 9.071, 8.926], [0.717, 1.18, 5.487], [5.846, 6.098, 10.094], [3.995, 2.358, 6.556], [5.842, 6.102, 6.594], [2.51, 2.918, 6.164], [4.596, 0.791, 8.938], [4.566, 0.828, 10.517], [0.59, 2.769, 7.91], [10.373, 3.712, 5.613], [3.972, 8.137, 9.75], [10.183, 8.895, 5.264], [5.025, 6.853, 15.542], [6.834, 1.997, 14.899], [1.849, 3.35, 13.521], [9.718, 4.661, 21.914], [3.738, 4.446, 15.401], [4.95, 5.328, 13.98], [6.25, 0.81, 17.925], [0.969, 0.526, 22.207], [6.218, 8.434, 23.304], [2.714, 3.187, 23.306], [6.218, 9.908, 21.914], [4.548, 7.173, 13.128], [9.639, 2.007, 19.519], [6.217, 1.935, 21.721], [0.744, 8.439, 19.304], [7.859, 0.759, 20.017], [4.466, 1.891, 23.679], [0.967, 1.896, 23.679], [4.536, 3.387, 19.769], [6.344, 2.24, 19.536], [9.717, 3.189, 23.306], [2.719, 9.911, 21.92], [9.568, 7.204, 19.612], [6.214, 3.186, 23.306], [0.978, 6.032, 20.046], [0.968, 7.144, 23.68], [9.72, 8.438, 23.308], [4.477, 9.875, 18.621], [2.718, 1.938, 21.721], [6.294, 5.892, 18.16], [4.467, 0.524, 22.206], [4.465, 5.772, 22.199], [7.873, 9.745, 18.266], [6.22, 7.184, 21.717], [4.445, 6.032, 19.972], [7.963, 1.891, 23.677], [1.085, 10.061, 18.203], [7.913, 6.082, 20.147], [2.75, 2.199, 19.668], [7.968, 7.141, 23.673], [0.967, 5.777, 22.203], [6.262, 7.342, 19.662], [0.963, 4.338, 23.733], [8.025, 3.208, 19.454], [1.115, 0.764, 19.997], [2.85, 3.319, 17.831], [4.466, 4.332, 23.727], [0.916, 4.609, 18.279], [1.026, 3.311, 19.822], [9.723, 1.94, 21.722], [2.718, 8.436, 23.306], [4.4, 8.53, 20.056], [10.212, 2.855, 17.747], [7.76, 9.875, 16.206], [7.959, 8.619, 19.99], [7.966, 4.333, 23.728], [0.744, 9.594, 16.292], [9.72, 9.91, 21.919], [6.031, 8.74, 18.131], [9.665, 5.59, 18.228], [6.216, 4.658, 21.914], [2.677, 7.301, 19.574], [8.152, 0.014, 13.747], [4.469, 7.139, 23.673], [2.716, 7.188, 21.719], [9.728, 7.19, 21.72], [0.86, 4.358, 16.107], [7.966, 5.773, 22.202], [2.864, 0.806, 18.035], [2.714, 4.66, 21.917], [7.967, 0.522, 22.206], [4.47, 9.581, 23.731], [7.966, 9.582, 23.732], [0.97, 9.586, 23.736], [4.532, 4.754, 18.24], [2.874, 8.752, 18.041], [3.752, 0.499, 13.018], [1.514, 1.726, 15.792], [2.063, 4.475, 14.837], [1.749, 7.599, 15.936], [0.559, 10.433, 14.236], [4.329, 0.05, 14.542], [8.568, 7.75, 17.818], [4.404, 1.247, 15.836], [0.089, 2.737, 16.04], [4.476, 0.808, 20.068], [9.668, 0.29, 18.278], [7.891, 5.544, 15.956], [2.688, 5.857, 18.096], [3.469, 9.023, 14.921], [8.019, 6.037, 17.561], [5.751, 3.236, 17.51], [2.964, 1.986, 16.652], [6.022, 1.879, 16.448]]}, "structure_after_r2SCAN": {"cell_angstrom": [10.5, 10.5, 29.0], "elements": "Si Si Si O O Si O Si O O O O O Si O Si O Si O O O Si O O Si O O O O O Si Si Si O Si Si O Si O O O O Si O Si O O O O O Si Si O O O Si Si O O O Si O O Si O O O O O O O O O O Hf O Hf Hf Hf O O Hf O O O O O O Hf Hf O Hf Hf O O Hf Hf O O Hf Hf Hf O O O Hf O Hf O Hf Hf O O O O O Hf O O Hf O O O O O O O O O O Hf O O O O O Hf O O Hf O O O Hf O O O Al Pb Pb Al O O Al O O O O O Al O Al Al", "tags": "0111111110000101010111011111001000110011111001111100000000010000100101112111222211211221122121221212212121112212111211221111212112112221212222211111111111111111111", "positions_angstrom": [[6.223, 4.49, 6.632], [6.376, 4.668, 9.639], [8.253, 2.515, 10.898], [4.367, 3.874, 12.432], [9.496, 5.749, 14.007], [1.288, 5.777, 10.746], [0.793, 5.123, 9.346], [0.279, 6.451, 13.332], [0.08, 5.951, 11.774], [4.187, 0.811, 5.982], [7.568, 8.087, 6.084], [6.368, 3.982, 8.16], [7.666, 4.291, 5.885], [7.959, 6.065, 14.362], [9.73, 7.758, 7.565], [3.252, 0.741, 11.455], [4.166, 2.169, 8.176], [8.152, 1.53, 13.961], [9.373, 4.705, 7.819], [8.308, 2.311, 12.494], [2.544, 2.154, 11.158], [4.686, 7.993, 14.13], [4.89, 8.663, 6.437], [1.687, 5.842, 13.892], [7.454, 9.236, 14.579], [6.875, 5.332, 13.401], [7.774, 7.712, 14.188], [5.775, 9.352, 14.169], [3.679, 10.112, 8.275], [10.27, 10.38, 7.292], [7.22, 10.234, 9.573], [9.988, 9.17, 8.306], [6.169, 7.696, 6.893], [6.127, 0.39, 8.457], [5.529, 7.838, 9.866], [2.824, 3.49, 12.097], [9.416, 6.224, 5.535], [9.2, 7.764, 6.03], [9.517, 3.151, 10.036], [2.435, 4.774, 11.18], [0.391, 8.008, 13.645], [2.411, 9.934, 10.937], [2.299, 8.661, 9.937], [8.571, 9.499, 8.983], [10.389, 3.931, 8.831], [6.386, 9.106, 10.532], [7.773, 1.074, 10.317], [7.071, 3.689, 10.632], [1.802, 7.274, 10.519], [9.471, 1.89, 14.791], [9.216, 4.729, 6.189], [3.746, 9.859, 6.655], [6.428, 7.874, 8.516], [5.076, 3.48, 6.027], [2.205, 9.547, 6.115], [0.645, 10.102, 5.959], [0.906, 2.618, 6.29], [0.977, 9.071, 8.926], [0.717, 1.18, 5.487], [5.832, 6.091, 10.074], [3.995, 2.358, 6.556], [5.842, 6.102, 6.594], [2.51, 2.918, 6.164], [4.596, 0.791, 8.938], [4.583, 0.808, 10.51], [0.59, 2.769, 7.91], [10.373, 3.712, 5.613], [3.948, 8.112, 9.718], [10.183, 8.895, 5.264], [4.937, 6.871, 15.22], [6.816, 1.804, 14.832], [1.912, 3.254, 13.38], [9.624, 4.378, 21.799], [3.786, 4.412, 15.21], [4.947, 5.28, 13.774], [6.202, 0.587, 17.821], [0.875, 0.243, 22.092], [6.124, 8.151, 23.189], [2.62, 2.905, 23.191], [6.124, 9.625, 21.8], [4.614, 7.139, 12.764], [9.568, 1.748, 19.407], [6.124, 1.653, 21.606], [0.661, 8.165, 19.206], [7.781, 0.491, 19.902], [4.372, 1.608, 23.564], [0.874, 1.613, 23.564], [4.456, 3.125, 19.678], [6.276, 1.984, 19.451], [9.624, 2.907, 23.191], [2.625, 9.628, 21.806], [9.475, 6.93, 19.5], [6.121, 2.904, 23.191], [0.885, 5.754, 19.916], [0.874, 6.861, 23.565], [9.627, 8.156, 23.193], [4.392, 9.614, 18.539], [2.624, 1.655, 21.606], [6.189, 5.689, 18.023], [4.374, 0.241, 22.091], [4.372, 5.49, 22.084], [7.794, 9.502, 18.157], [6.127, 6.902, 21.602], [4.351, 5.762, 19.863], [7.87, 1.608, 23.562], [0.987, 9.8, 18.134], [7.824, 5.811, 20.012], [2.678, 1.955, 19.575], [7.875, 6.858, 23.558], [0.873, 5.494, 22.088], [6.186, 7.096, 19.561], [0.87, 4.055, 23.618], [7.967, 2.94, 19.337], [1.026, 0.503, 19.884], [2.808, 3.076, 17.707], [4.372, 4.049, 23.612], [0.837, 4.378, 18.173], [0.959, 3.064, 19.706], [9.63, 1.657, 21.608], [2.625, 8.154, 23.191], [4.31, 8.264, 19.954], [10.199, 2.599, 17.618], [7.675, 9.668, 16.073], [7.888, 8.357, 19.876], [7.872, 4.051, 23.614], [0.768, 9.392, 16.18], [9.626, 9.628, 21.804], [5.957, 8.519, 18.05], [9.57, 5.34, 18.063], [6.123, 4.375, 21.799], [2.588, 7.034, 19.474], [8.166, -0.112, 13.619], [4.375, 6.856, 23.558], [2.623, 6.905, 21.604], [9.635, 6.907, 21.605], [0.875, 4.156, 15.985], [7.873, 5.49, 22.087], [2.768, 0.546, 17.936], [2.621, 4.377, 21.803], [7.874, 0.24, 22.091], [4.376, 9.298, 23.616], [7.872, 9.3, 23.617], [0.876, 9.303, 23.621], [4.458, 4.506, 18.158], [2.795, 8.494, 17.946], [3.727, 0.661, 12.954], [1.527, 1.543, 15.613], [2.09, 4.341, 14.732], [1.93, 7.47, 15.828], [0.573, 10.241, 14.133], [4.34, 0.017, 14.382], [8.489, 7.522, 17.698], [4.38, 1.075, 15.77], [0.112, 2.54, 15.923], [4.396, 0.548, 19.957], [9.594, 0.039, 18.155], [7.694, 5.436, 15.791], [2.608, 5.627, 17.97], [3.43, 8.989, 14.546], [7.92, 5.83, 17.418], [5.711, 3.027, 17.437], [2.907, 1.709, 16.587], [5.992, 1.682, 16.382]]}, "run_times": ["melt and quench of 2 cells with the learned potential PET-MAD, 64 runs (163 atoms): 2,264 to 5,360 s each on 4 vCPUs (AMD EPYC, Intel Xeon).", "r²SCAN relaxation, 128 runs (163 atoms): 98 to 851 s each on 16 vCPUs (AMD EPYC, Intel Xeon).", "HSE06 single point, 4 runs (163 atoms): 408 to 839 s each on 16 vCPUs (AMD EPYC, Intel Xeon)."]}